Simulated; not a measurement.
{"formula": "CsK2Bi", "space_group": "Fm-3m", "property": "Bader charges", "method": {"name": "r²SCAN+rVV10, with Bader's analysis of the density", "program": "our DFT code", "known_error": "In our tests on over 100 crystals, our DFT code's and VASP's mean charges of an element differed by 0.01 e in the median, and by about 0.3 e at most, in perchlorates, where our DFT code's match a calculation with all the electrons."}, "notes": ["A Bader charge is not an oxidation state: in a salt it's usually smaller, and in an alloy it also counts how the atoms share the space.", "Our own script averages the atoms' charges, and gives any maximum of the density on a bond between two like atoms of a non-metal or metalloid to those atoms.", "The values leave out spin–orbit coupling.", "The remaining notes are on the crystal's structure and ground state.", "The ground state's two gaps alone don't show whether spin–orbit coupling has inverted the bands.", "Without spin–orbit coupling, the gap in r²SCAN+rVV10 of a compound of Pb, Bi or Po can be far wider than the real one, as it is in PbTe and Bi₂Te₃.", "With spin–orbit coupling a gap in r²SCAN+rVV10 is usually too narrow, unless the bands are inverted, so it needn't be nearer the real one than the gap without."], "values": {"mean_charges_e": {"Cs": 0.6, "K": 0.7, "Bi": -2.01}, "mean_basin_volumes_Å3": {"Cs": 41.6, "K": 24.1, "Bi": 74.2}}, "structure": {"cell": {"a": 8.688}, "sites": [["Cs", "4a", 0, 0, 0], ["K", "8c", 0.25, 0.25, 0.25], ["Bi", "4b", 0.5, 0.5, 0.5]], "relaxed_in": "r²SCAN+rVV10", "starting_structure": "a calculated one from the Open Quantum Materials Database"}, "ground_state": {"method": "r²SCAN+rVV10", "program": "our DFT code", "energy_above_hull_meV_per_atom": 0, "magnetic_order": "none"}, "run_times": {"this_property": ["Our DFT code, r²SCAN+rVV10 single point with Bader charges (4 atoms, 6×6×6 k-mesh): 13 s on 4 vCPUs (Intel Xeon)."]}}